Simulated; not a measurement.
{"material": "amorphous As₂₇Sb₂₃Si₁₈Te₃₂", "family": "selector and phase-change alloys", "design": {"base": "Te", "second": "As", "second_percent": 27, "third": "Si", "third_percent": 18, "fourth": "Sb", "fourth_percent": 23}, "nominal_atomic_percent": {"As": 27.0, "Sb": 23.0, "Si": 18.0, "Te": 32.0}, "method": "One cell of this glass, which learned potentials quenched from the melt and DFT then relaxed. One cell's values scatter about the glass's. The melts were cooled under a load, which was chosen to bring six trial glasses near their measured densities. So fast a quench leaves more disorder than a real glass has, and the composition may really crystallise or unmix. VASP then calculated the cells in r²SCAN+rVV10 at one k-point, without spin. A cell counts as relaxed if no force is over 0.15 eV/Å. A learned potential proposes how the ions follow a strain or a field, and directions in which it slides are pinned. That can leave one cell's modulus a fifth too high. The moduli are Voigt's averages, an upper bound. Neighbours are counted within 0.4 Å of the sum of their covalent radii but not across four-membered rings, and their means are over the atoms. The mean bond length averages each kind of bond's median. The formation energy is from the elements' crystals and molecules, whose runs had their own cutoff and k-meshes, with no correction. The electrons' responses are plain r²SCAN's. The spectrum is of independent electrons on a finer mesh, with the empty bands raised by HSE06's shift. Tauc's line is fitted where α is 100,000 to 400,000 per cm. The index is at 1550 nm, from that spectrum alone. The index leaves out the defects' absorption, below the Tauc gap or under 0.25 eV in r²SCAN. A nearly gapless cell's index can be a fifth from the others'.", "check_against_measurements": {"summary": "Against measurements on chalcogenide films and glasses, this method's mean error, and its root-mean-square error in a change, were: density 3% low and 4% (32 cases, and 1 with no value); Young's modulus 14% low and 20% (32 cases); index 7% high and 11% (18 cases); dielectric constant κ 4% high and 24% (8 cases, and 2 with no value); Tauc gap 22% low and 29% (27 cases). Over amorphous materials of all sorts, they were 1% high and 2% for 50 bond lengths, and 1% high and 13% for 53 coordination numbers. Between like materials the Tauc gap did no better than predicting no change. There were too few cases to judge dielectric constant κ. No formation energy or thermal conductivity was compared.", "properties": {"density": {"bar": "met", "least_change_taken_as_resolved": "10%"}, "Young's modulus": {"bar": "missed, with an error in a change of 20%, against a bar of 13% and 44% for predicting no change", "least_change_taken_as_resolved": "22%"}, "refractive index": {"bar": "missed, with an error in a change of 11%, against a bar of 3.5% and 22% for predicting no change", "least_change_taken_as_resolved": "13%"}, "mean bond length": {"bar": "missed, with an error in a change of 2.7% among films, against a bar of 2% and 22% for predicting no change", "least_change_taken_as_resolved": "4%"}, "mean coordination number": {"bar": "missed, with an error in a change of 13% (15% among films), against a bar of 10% and 69% for predicting no change", "least_change_taken_as_resolved": "17%"}}, "failed": {"Tauc gap, between like materials": "an error in a change of 29%, against a bar of 9% and 24% for predicting no change"}}, "atoms_in_the_cell": {"As": 27, "Sb": 23, "Si": 18, "Te": 32}, "density_g_per_cm3": 5.075, "youngs_modulus_gpa": 28.298, "mean_coordination": 2.88, "mean_bond_length_angstrom": 2.617, "formation_energy_ev_per_atom": 0.05, "static_dielectric_constant": 22.215, "refractive_index": 4.361, "tauc_gap_ev": 0.698, "bulk_modulus_gpa": 19.909, "shear_modulus_gpa": 11.202, "electronic_dielectric_constant": 15.608, "hse06_gap_between_levels_at_gamma_ev": 0.761, "failures": [], "structure_from_the_learned_potential": {"cubic_cell_side_angstrom": 14.493, "positions_angstrom": {"As": [[2.075, 3.641, 14.09], [2.905, 9.029, 14.296], [7.591, 1.109, 6.31], [8.539, 9.625, 8.767], [2.055, 0.571, 12.34], [8.955, 12.115, 6.018], [5.407, 5.521, 0.968], [8.093, 6.639, 10.68], [12.487, 5.848, 8.662], [13.472, 9.261, 0.449], [9.746, 0.601, 3.818], [3.534, 2.034, 0.811], [2.192, 8.905, 7.601], [12.792, 3.003, 2.322], [3.135, 4.42, 3.78], [1.442, 11.993, 1.262], [3.697, 0.287, 4.026], [13.152, 14.105, 2.747], [3.707, 1.352, 6.258], [12.811, 0.282, 11.417], [6.05, 13.013, 8.507], [10.268, 6.23, 7.527], [6.284, 4.515, 5.79], [2.992, 2.811, 11.927], [12.01, 11.962, 3.356], [2.958, 11.018, 6.586], [11.97, 7.629, 10.319]], "Sb": [[13.929, 6.737, 14.196], [6.309, 14.275, 1.965], [12.542, 6.678, 2.678], [5.539, 10.663, 7.242], [11.621, 12.346, 9.157], [10.358, 1.532, 14.326], [3.522, 7.23, 6.031], [11.886, 9.144, 6.442], [8.371, 6.605, 3.53], [1.032, 0.696, 6.797], [13.697, 11.188, 5.353], [13.009, 2.118, 13.383], [11.999, 9.767, 12.794], [3.86, 9.814, 9.476], [3.923, 11.415, 12.281], [8.989, 10.649, 11.22], [13.479, 3.109, 4.886], [5.977, 6.646, 7.402], [0.162, 14.389, 0.504], [3.062, 10.695, 3.901], [12.265, 3.628, 10.148], [6.727, 11.478, 13.037], [4.018, 13.975, 10.863]], "Si": [[8.536, 8.293, 12.354], [13.377, 13.192, 13.065], [11.07, 4.553, 2.465], [4.818, 2.269, 13.327], [10.795, 13.262, 4.981], [4.032, 3.733, 5.879], [10.222, 10.832, 7.559], [8.194, 13.692, 7.677], [4.708, 3.561, 2.17], [3.393, 5.616, 14.221], [9.769, 7.674, 9.346], [5.604, 0.633, 7.495], [0.915, 10.347, 14.171], [7.304, 3.186, 7.505], [2.936, 7.303, 12.618], [0.492, 0.637, 10.561], [9.27, 4.213, 8.39], [11.422, 1.075, 2.187]], "Te": [[6.911, 9.481, 2.026], [13.299, 9.42, 8.959], [0.371, 11.396, 11.913], [1.844, 7.034, 1.299], [6.372, 8.699, 13.777], [1.24, 13.296, 8.919], [3.781, 12.638, 0.387], [0.658, 9.143, 3.994], [9.773, 4.331, 4.583], [13.892, 5.879, 5.012], [6.25, 0.355, 12.549], [6.22, 4.359, 13.242], [11.003, 2.495, 7.874], [5.633, 2.445, 9.277], [6.748, 2.407, 3.07], [9.379, 13.956, 9.859], [5.638, 12.959, 4.395], [2.572, 4.967, 7.503], [9.803, 4.332, 0.33], [8.918, 13.257, 2.108], [4.704, 7.456, 10.824], [0.703, 6.841, 11.614], [10.512, 8.488, 3.402], [4.755, 8.274, 3.364], [1.518, 13.363, 4.542], [11.2, 12.253, 13.918], [9.239, 4.272, 10.951], [0.467, 2.772, 9.246], [7.836, 8.099, 5.853], [1.483, 2.396, 3.571], [10.27, 7.925, 14.085], [12.452, 13.888, 6.851]]}}, "structure_relaxed_by_dft": {"cubic_cell_side_angstrom": 14.549, "positions_angstrom": {"As": [[1.994, 3.666, 14.115], [3.024, 9.101, 14.219], [7.566, 1.051, 6.356], [8.657, 9.66, 8.825], [2.109, 0.528, 12.405], [8.971, 12.181, 6.074], [5.34, 5.471, 1.049], [8.148, 6.682, 10.573], [12.623, 5.779, 8.683], [13.545, 9.317, 0.297], [9.763, 0.64, 3.802], [3.388, 2.024, 0.829], [2.215, 8.953, 7.305], [12.821, 3.12, 2.324], [3.028, 4.415, 3.85], [1.37, 11.857, 1.282], [3.751, 0.363, 4.205], [13.193, 14.176, 2.764], [3.652, 1.377, 6.429], [12.889, 0.254, 11.476], [6.083, 13.076, 8.651], [10.42, 6.242, 7.466], [6.232, 4.478, 5.784], [2.98, 2.811, 11.971], [12.017, 12.042, 3.323], [3.026, 11.165, 6.602], [12.137, 7.632, 10.278]], "Sb": [[14.005, 6.72, 14.33], [6.26, 14.217, 1.886], [12.478, 6.902, 2.685], [5.496, 10.664, 7.467], [11.758, 12.458, 9.137], [10.471, 1.537, 14.317], [3.626, 7.222, 5.804], [11.861, 9.187, 6.372], [8.13, 6.82, 3.565], [0.947, 0.781, 6.841], [13.72, 11.24, 5.345], [13.149, 2.061, 13.46], [12.086, 9.851, 12.648], [3.606, 9.718, 9.495], [4.069, 11.359, 12.478], [9.019, 10.53, 11.348], [13.376, 3.262, 4.916], [5.891, 6.566, 7.432], [0.222, 14.321, 0.541], [3.138, 10.952, 3.921], [12.251, 3.511, 10.113], [6.914, 11.24, 13.339], [4.079, 13.94, 10.96]], "Si": [[8.589, 8.153, 12.384], [13.503, 13.192, 13.095], [11.102, 4.695, 2.348], [4.759, 2.267, 13.45], [10.795, 13.336, 4.973], [3.963, 3.743, 5.946], [10.297, 10.92, 7.58], [8.237, 13.735, 7.752], [4.573, 3.51, 2.219], [3.347, 5.636, 14.319], [9.916, 7.68, 9.312], [5.596, 0.642, 7.635], [0.982, 10.332, 14.101], [7.319, 3.171, 7.469], [2.996, 7.291, 12.651], [0.518, 0.59, 10.632], [9.294, 4.242, 8.272], [11.484, 1.148, 2.183]], "Te": [[7.221, 10.581, 2.922], [13.432, 9.369, 8.789], [0.473, 11.438, 11.868], [1.844, 7.077, 1.339], [6.725, 8.514, 14.055], [1.265, 13.382, 8.911], [3.728, 12.654, 0.423], [0.731, 9.246, 4.06], [9.562, 4.466, 4.319], [13.845, 6.026, 4.995], [6.194, 0.321, 12.707], [6.368, 4.218, 13.537], [10.969, 2.455, 7.793], [5.777, 2.498, 9.385], [6.576, 2.252, 3.138], [9.46, 13.918, 9.953], [5.615, 12.91, 4.371], [2.598, 5.099, 7.548], [10.037, 4.422, 0.102], [8.933, 13.349, 2.073], [4.582, 7.356, 10.693], [0.749, 6.652, 11.741], [10.279, 8.655, 3.261], [5.088, 8.803, 3.422], [1.482, 13.503, 4.574], [11.268, 12.284, 13.918], [9.174, 4.266, 10.842], [0.487, 2.803, 9.395], [7.97, 7.96, 6.143], [1.384, 2.351, 3.8], [10.574, 7.788, 13.875], [12.471, 14.009, 6.817]]}}, "run_times": ["melt and quench on a learned NEP in LAMMPS, and an anneal on PET-MAD-S 1.6, 6 runs (100 atoms): 1,085 to 1,538 s each on 4 vCPUs (AMD EPYC).", "r²SCAN+rVV10 relaxation in VASP, 6 runs (100 atoms): 432 to 1,035 s each on 16 vCPUs (AMD EPYC, Intel Xeon).", "r²SCAN response to a field in VASP, 4 runs (100 atoms): 2,628 to 4,319 s each on 16 vCPUs (AMD EPYC).", "r²SCAN+rVV10 force constants in VASP, 4 runs (100 atoms): 424 to 1,214 s each on 16 vCPUs (AMD EPYC).", "r²SCAN+rVV10 elastic constants in VASP, 6 runs (100 atoms): 762 to 1,312 s each on 16 vCPUs (AMD EPYC).", "HSE06 levels in VASP, 4 runs (100 atoms): 180 to 271 s each on 16 vCPUs (AMD EPYC).", "r²SCAN optical spectrum in VASP, 4 runs (100 atoms): 366 to 849 s each on 16 vCPUs (AMD EPYC, Intel Xeon)."]}